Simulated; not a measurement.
{"formula": "Ni2Pd4Cu", "space_group": "P1", "property": "magnetic ground state among collinear orders", "method": {"name": "r²SCAN", "program": "dft", "known_error": "On metals of V to Ni other than oxides and halides in our tests, it told rightly whether a magnet has a net moment or is an antiferromagnet in 82 of 96, made strong magnets' net moments 14% too large on average, and gave moments to 13 of 22 that have no magnetic order. Its competing phases and elements may have used any of our builds. Put on one zero, their energies agreed within 0.13 meV per atom in nine of ten, but about one magnetic run in fifty ended in another state."}, "notes": ["The moments are spins alone, and a site's is that within a sphere whose radius is about 0.4 of its atom's shortest bond.", "A label such as Ni1 counts that element's sites, in the structure's order.", "Moments that are too large can reverse the polarisation's sign, as they do in iron.", "In our tests r²SCAN made most magnetic metals' net moments too large, a few by over half. A weak moment can be several times too large, and even a large one may not be real."], "caution": "Some of these results are doubtful; see the notes after them.", "structure": {"cell": {"a": 5.343, "b": 6.003, "c": 7.033, "alpha": 105.09, "beta": 112.11, "gamma": 103.01}, "sites": [["Ni", "1a", 0, 0, 0], ["Ni", "1a", 0.0723, 0.5887, 0.8571], ["Ni", "1a", 0.2118, 0.7231, 0.5795], ["Ni", "1a", 0.7247, 0.7273, 0.5832], ["Pd", "1a", 0.131, 0.1363, 0.7133], ["Pd", "1a", 0.2774, 0.2889, 0.4275], ["Pd", "1a", 0.3613, 0.8622, 0.3015], ["Pd", "1a", 0.429, 0.438, 0.1446], ["Pd", "1a", 0.499, -0.0021, -0.0003], ["Pd", "1a", 0.5854, 0.5851, 0.8541], ["Pd", "1a", 0.79, 0.3039, 0.4464], ["Pd", "1a", 0.9291, 0.4358, 0.1406], ["Cu", "1a", 0.6446, 0.1434, 0.7215], ["Cu", "1a", 0.8574, 0.8607, 0.291]], "relaxed_in": "r²SCAN", "starting_structure": "a calculated one from the Alexandria database"}, "values": {"magnetic_order": "ferromagnetic", "kind_of_order_is_decided_in_this_method": true, "net_moment_μB_per_formula_unit": 2.82, "magnetisation_T": 0.35, "site_moments_μB": {"Ni1": 1.07, "Ni2": 1.05, "Ni3": 1.08, "Ni4": 1.03, "Pd1": 0.2, "Pd2": 0.19, "Pd3": 0.22, "Pd4": 0.23, "Pd5": 0.24, "Pd6": 0.26, "Pd7": 0.18, "Pd8": 0.2, "Cu2": 0.03}, "spin_polarisation_at_fermi_level_percent": -60, "list_of_orders": [{"order": "parallel spins", "energy_meV_per_magnetic_atom": 0}, {"order": "spins opposed in none of the Ni1–Ni4 pairs at 2.57 Å, none of the Ni3–Ni4 pairs at 2.72 Å, all of the Ni1–Ni2 pairs at 3.90 Å and none of the Ni1–Ni3 pairs at 4.64 Å", "energy_meV_per_magnetic_atom": 25}, {"order": "spins opposed in none of the Ni1–Ni4 pairs at 2.57 Å, none of the Ni3–Ni4 pairs at 2.72 Å, none of the Ni1–Ni2 pairs at 3.90 Å and all of the Ni1–Ni3 pairs at 4.64 Å", "energy_meV_per_magnetic_atom": 28}, {"order": "spins opposed in all of the Ni1–Ni4 pairs at 2.57 Å, none of the Ni3–Ni4 pairs at 2.72 Å, all of the Ni1–Ni2 pairs at 3.90 Å and none of the Ni1–Ni3 pairs at 4.64 Å", "energy_meV_per_magnetic_atom": 55}]}, "ground_state": {"method": "r²SCAN", "program": "dft", "energy_above_hull_meV_per_atom": 50}, "notes_on_the_results": {"notes": ["By their coarse meshes of k-points, the list's energies can be several meV off.", "The polarisation is averaged over about 0.1 eV, and is negative since it favours the minority spin.", "This is the lowest state found from 35 collinear starts. The list's distances and energies, per Ni, are from rougher runs with fewer k-points, on the structure relaxed from parallel spins. With the two compared states relaxed and with the full k-points, the best other state lies 25 meV per Ni higher. The list leaves out further states, from +29 up."]}}